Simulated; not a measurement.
{"material": "amorphous SiO₂/largely crystalline HfO₂ with an oxide layer of 75% Rb and 25% Nb", "family": "dipole layers between amorphous silica and largely crystalline hafnia", "design": {"dopant": "Nb", "codopant": "Rb", "share": 75}, "added_cations_1e14_per_cm2": {"Nb": 1.81, "Rb": 5.44}, "method": "Learned potentials made this structure. NEP89 quenched the two films, and PET-MAD relaxed them, and then, with every mass set to 25 u, melted the middle of the stack at 5000 K, held it at 3200 K for 4.5 ps, cooled it to 1400 K in 9 ps and then to 100 K, and relaxed it. r²SCAN at 500 eV (PAW, Γ point, dipole correction) then relaxed it for up to 12 steps, towards 0.12 eV/Å. Atoms tagged 0 stayed where the potentials put them, and those tagged 2 moved as one body. The undoped stacks' and crystalline oxides' values were calculated beforehand in the DFT code, with the same PAW files. A threshold shift is the vacuum step of a blank, which is the same stack with a layer of HfO₂, less this stack's.", "check_against_measurements": "This method missed its check: for six elements, differences between mean shifts were 0.32 V off, where 0.25 was allowed and predicting no change gives 0.44. That supports a large change's direction, and not its size. The other quantities are unchecked. No measured shift was compared for Nb. No measured shift was compared for Rb.", "limits": "There is no silicon channel, gate metal or fixed charge, and the layer was put at the interface by hand. The potentials have no explicit long-range electrostatics. PET-MAD's energies favour large dipoles more than r²SCAN's do, so it probably exaggerates differences between layers. The slab's free faces can set its gap. The melt's height is fixed by an assumed volume for each oxide, which the added thickness mostly repeats.", "note": "This is one small glass. Its step scatters from glass to glass by 0.6 to 1.2 V, depending on the layer, so only the mean of many is a prediction. A state's shares are as the DFT code divides it among the atoms, and another division would give other shares.", "zero_of_the_shifts": "The blank only adds HfO₂ to HfO₂, which should shift nothing, yet its vacuum step lies 0.26 ± 0.05 V from that of the stack with no layer, for an unknown cause. So the zero of these shifts is unsure by about that much, and those from the blank were mostly more negative than the measured ones.", "threshold_shift_of_all_cells_V": {"mean": -1.664, "standard_error": 0.115, "cells": 126, "mean_from_the_stack_with_no_layer": -1.396}, "r2SCAN": {"vacuum_step_hafnia_less_silica_eV": 2.185, "slab_gap_eV": 1.7, "highest_filled_state_shares": {"O": 0.95, "Si": 0.0, "Hf": 0.05, "Rb": 0.0, "Nb": 0.0}, "lowest_empty_state_shares": {"O": 0.67, "Si": 0.31, "Hf": 0.0, "Rb": 0.02, "Nb": 0.0}, "threshold_shift_V": -4.188, "largest_force_left_eV_per_angstrom": 0.511, "dopants": {"Nb": {"effective_coordination_number": 4.53, "oxygen_bond_angstrom": 1.916, "share_of_its_oxygens_on_Si": 0.1, "share_of_its_oxygens_on_Hf": 0.8}, "Rb": {"effective_coordination_number": 5.22, "oxygen_bond_angstrom": 2.932, "share_of_its_oxygens_on_Si": 0.62, "share_of_its_oxygens_on_Hf": 0.34}}, "Si_O_Si_bridges": 46, "oxygens_on_one_Si": 4, "O_O_bonds": 0}, "structure_from_the_learned_potentials": {"cell_angstrom": [10.5, 10.5, 30.0], "elements": "O O Si O Si Si Si O O O O Si O O O O O O O Si O Si O Si O Si Si O O Si O Si O O O O O Si O O Si O Si Si O O Si O O O O Si Si O O O Si O Si O O O O O O O O Si O Si Si O Hf O O Hf O Hf O O Hf O Hf O O O O O Hf Hf O O Hf O O O O Hf O O Hf O O O O O O O Hf Hf O O O O Hf O Hf O Hf Hf O O Hf Hf Hf O O Hf O O Hf O Hf O O O O Hf O Hf O O O O Rb O Rb Rb Nb O O Rb O Nb O O O Rb Rb O", "tags": "0111000110110110100101010110110110111100010001011111101100011000100111012211111112222121122112112121121111221221212222211222112122222111221121211111111111111111", "positions_angstrom": [[1.367, 3.552, 9.064], [10.205, 3.415, 10.922], [6.896, 4.875, 9.535], [2.59, 9.853, 12.261], [2.68, 0.043, 7.269], [1.785, 3.06, 7.568], [7.221, 2.867, 5.953], [6.814, 9.276, 14.459], [8.907, 8.661, 10.832], [1.906, 1.447, 7.501], [6.485, 9.152, 11.641], [3.71, 7.314, 14.289], [5.672, 4.278, 8.656], [3.166, 8.166, 15.465], [4.767, 8.222, 13.372], [3.459, 10.0, 8.615], [4.364, 5.852, 14.584], [0.466, 3.497, 6.643], [2.461, 7.602, 8.595], [7.962, 1.226, 12.717], [6.526, 1.433, 5.552], [2.527, 8.237, 11.878], [8.234, 2.994, 7.305], [7.638, 9.667, 10.62], [9.153, 5.465, 6.575], [6.317, 8.471, 13.136], [2.179, 3.304, 13.297], [6.089, 9.77, 6.786], [8.023, 0.641, 11.195], [7.145, 0.365, 14.762], [8.081, 5.749, 8.893], [10.468, 9.056, 10.858], [8.457, 2.734, 12.653], [5.876, 3.805, 6.166], [0.127, 10.361, 11.842], [1.848, 1.617, 13.221], [6.31, 5.873, 10.683], [1.24, 3.075, 10.577], [10.291, 7.312, 7.888], [7.688, 7.738, 7.363], [4.943, 3.433, 7.476], [7.803, 6.754, 17.687], [8.811, 6.591, 7.696], [9.366, 3.856, 6.423], [3.839, 0.305, 6.121], [3.668, 8.181, 10.726], [5.399, 0.698, 6.518], [1.093, 3.984, 14.144], [7.087, 7.051, 13.061], [8.456, 5.197, 12.048], [2.623, 7.138, 13.041], [6.897, 5.713, 12.199], [8.73, 3.723, 11.426], [5.242, 8.067, 8.576], [7.579, 3.574, 10.274], [10.491, 8.784, 18.993], [3.756, 8.474, 9.147], [8.5, 3.417, 5.033], [6.584, 8.789, 7.953], [2.215, 3.753, 11.667], [0.966, 7.926, 11.442], [1.533, 9.385, 6.972], [3.312, 3.668, 7.266], [7.314, 9.8, 9.002], [8.675, 0.542, 14.033], [0.505, 9.265, 9.365], [5.182, 1.82, 7.708], [1.576, 0.603, 11.998], [6.454, 1.076, 13.339], [4.969, 4.394, 14.189], [1.046, 8.33, 8.151], [1.692, 1.486, 10.632], [8.353, 9.528, 23.432], [4.855, 0.464, 24.96], [3.059, 3.915, 19.314], [2.567, 2.481, 17.762], [1.414, 9.34, 21.189], [4.651, 5.296, 19.506], [10.426, 1.019, 19.826], [4.544, 9.401, 21.335], [9.95, 2.761, 20.811], [10.1, 5.396, 23.151], [1.348, 4.277, 23.436], [3.103, 0.14, 23.148], [3.101, 5.388, 23.142], [8.632, 9.662, 17.609], [10.103, 0.146, 23.14], [5.67, 2.345, 18.914], [1.382, 5.349, 18.848], [6.603, 6.864, 24.533], [1.351, 0.462, 24.961], [9.718, 7.897, 15.688], [4.77, 0.133, 19.861], [1.348, 2.904, 24.911], [1.351, 6.643, 20.683], [4.134, 2.299, 16.715], [4.848, 2.906, 24.914], [8.446, 5.264, 18.978], [3.1, 2.862, 22.954], [5.942, 3.71, 15.22], [6.56, 2.967, 20.767], [8.35, 5.716, 24.967], [3.25, 9.294, 19.116], [10.36, 6.317, 18.011], [4.954, 1.58, 21.24], [8.062, 1.697, 20.314], [10.101, 8.119, 22.954], [6.602, 8.117, 22.95], [8.415, 10.378, 19.526], [10.102, 6.866, 24.539], [4.852, 5.715, 24.956], [6.489, 10.028, 19.222], [10.103, 2.87, 22.953], [6.642, 4.779, 19.741], [3.103, 6.861, 24.529], [3.102, 8.114, 22.946], [10.104, 1.612, 24.534], [6.604, 0.145, 23.143], [6.603, 1.61, 24.538], [3.222, 2.743, 20.969], [8.372, 3.944, 21.36], [8.353, 0.463, 24.96], [1.352, 9.528, 23.432], [3.102, 1.611, 24.539], [10.222, 7.87, 20.89], [4.767, 6.826, 20.69], [8.352, 8.158, 24.906], [3.137, 7.892, 20.678], [4.851, 8.156, 24.904], [8.354, 2.904, 24.908], [4.852, 4.273, 23.436], [6.603, 5.392, 23.144], [8.352, 4.28, 23.438], [7.755, 3.713, 17.536], [4.722, 4.114, 21.272], [8.881, 6.604, 20.344], [1.354, 8.156, 24.905], [4.853, 9.527, 23.432], [2.855, 1.312, 19.587], [1.386, 10.277, 19.181], [1.354, 5.715, 24.962], [1.503, 0.796, 17.402], [6.597, 2.866, 22.957], [1.341, 3.499, 21.311], [10.457, 6.298, 13.743], [8.711, 9.361, 21.173], [4.937, 2.224, 11.13], [0.667, 9.98, 15.156], [9.279, 7.884, 17.405], [5.179, 4.832, 17.56], [3.064, 6.484, 18.804], [9.793, 2.953, 15.957], [10.127, 4.082, 19.331], [5.99, 3.225, 17.173], [3.768, 3.383, 13.693], [6.744, 1.059, 16.083], [5.895, 4.631, 12.833], [5.328, 7.98, 17.33], [3.973, 0.328, 14.997], [1.514, 4.05, 17.286]]}, "structure_after_r2SCAN": {"cell_angstrom": [10.5, 10.5, 30.0], "elements": "O O Si O Si Si Si O O O O Si O O O O O O O Si O Si O Si O Si Si O O Si O Si O O O O O Si O O Si O Si Si O O Si O O O O Si Si O O O Si O Si O O O O O O O O Si O Si Si O Hf O O Hf O Hf O O Hf O Hf O O O O O Hf Hf O O Hf O O O O Hf O O Hf O O O O O O O Hf Hf O O O O Hf O Hf O Hf Hf O O Hf Hf Hf O O Hf O O Hf O Hf O O O O Hf O Hf O O O O Rb O Rb Rb Nb O O Rb O Nb O O O Rb Rb O", "tags": "0111000110110110100101010110110110111100010001011111101100011000100111012211111112222121122112112121121111221221212222211222112122222111221121211111111111111111", "positions_angstrom": [[1.367, 3.552, 9.064], [10.206, 3.274, 10.918], [6.929, 4.804, 9.553], [2.635, 9.957, 12.29], [2.68, 0.043, 7.269], [1.785, 3.06, 7.568], [7.221, 2.867, 5.953], [7.173, 9.038, 14.311], [8.958, 8.678, 10.829], [1.906, 1.447, 7.501], [6.505, 9.066, 11.555], [3.79, 7.531, 14.375], [5.672, 4.278, 8.656], [3.365, 8.406, 15.58], [4.834, 8.37, 13.39], [3.459, 10.0, 8.615], [4.376, 6.039, 14.607], [0.466, 3.497, 6.643], [2.461, 7.602, 8.595], [8.049, 1.134, 12.734], [6.526, 1.433, 5.552], [2.55, 8.342, 11.95], [8.234, 2.994, 7.305], [7.67, 9.648, 10.608], [9.153, 5.465, 6.575], [6.39, 8.405, 13.065], [2.045, 3.424, 13.36], [6.089, 9.77, 6.786], [8.029, 0.619, 11.18], [7.438, 0.08, 14.753], [8.081, 5.749, 8.893], [10.51, 9.106, 10.884], [8.406, 2.67, 12.643], [5.876, 3.805, 6.166], [0.179, 10.46, 11.774], [1.824, 1.732, 13.24], [6.253, 5.62, 10.785], [1.265, 3.102, 10.601], [10.291, 7.312, 7.888], [7.688, 7.738, 7.363], [4.943, 3.433, 7.476], [7.405, 6.797, 17.998], [8.811, 6.591, 7.696], [9.366, 3.856, 6.423], [3.839, 0.305, 6.121], [3.645, 8.226, 10.738], [5.399, 0.698, 6.518], [0.938, 4.054, 14.207], [7.05, 6.945, 12.988], [8.469, 5.101, 12.074], [2.627, 7.358, 13.21], [6.891, 5.535, 12.295], [8.752, 3.639, 11.432], [5.242, 8.067, 8.576], [7.665, 3.502, 10.207], [10.182, 8.688, 19.615], [3.756, 8.474, 9.147], [8.5, 3.417, 5.033], [6.584, 8.789, 7.953], [2.115, 3.88, 11.714], [1.002, 7.995, 11.496], [1.533, 9.385, 6.972], [3.312, 3.668, 7.266], [7.314, 9.8, 9.002], [8.887, 0.429, 13.942], [0.505, 9.265, 9.365], [5.182, 1.82, 7.708], [1.615, 0.693, 12.037], [6.591, 0.892, 13.43], [4.843, 4.504, 14.388], [1.046, 8.33, 8.151], [1.823, 1.559, 10.667], [7.703, 9.464, 24.168], [4.205, 0.399, 25.695], [2.415, 3.986, 20.06], [2.213, 2.508, 18.483], [0.748, 9.315, 21.908], [4.047, 5.341, 20.184], [9.744, 1.012, 20.566], [3.902, 9.306, 22.087], [9.298, 2.81, 21.509], [9.45, 5.332, 23.887], [0.698, 4.213, 24.172], [2.453, 0.076, 23.884], [2.451, 5.323, 23.877], [8.081, 9.616, 18.548], [9.453, 0.081, 23.876], [4.795, 2.98, 19.514], [0.749, 5.317, 19.592], [5.952, 6.799, 25.269], [0.7, 0.398, 25.697], [9.541, 8.285, 16.43], [4.048, 0.05, 20.684], [0.698, 2.84, 25.646], [0.641, 6.588, 21.408], [3.703, 2.453, 17.217], [4.197, 2.841, 25.65], [7.838, 5.368, 19.413], [2.45, 2.797, 23.69], [5.437, 3.825, 15.686], [5.947, 3.134, 21.478], [7.699, 5.652, 25.703], [2.593, 9.29, 19.859], [9.902, 6.246, 18.465], [4.401, 1.661, 21.804], [7.358, 1.88, 20.797], [9.451, 8.055, 23.69], [5.951, 8.053, 23.686], [7.661, 10.464, 20.288], [9.452, 6.802, 25.274], [4.202, 5.65, 25.692], [5.742, 10.197, 19.844], [9.453, 2.805, 23.689], [6.124, 4.966, 20.384], [2.452, 6.796, 25.265], [2.452, 8.049, 23.681], [9.453, 1.548, 25.27], [5.953, 0.08, 23.878], [5.952, 1.546, 25.274], [2.62, 2.799, 21.702], [7.735, 3.953, 22.124], [7.703, 0.398, 25.696], [0.702, 9.463, 24.168], [2.452, 1.546, 25.274], [9.608, 7.933, 21.582], [4.078, 6.784, 21.449], [7.701, 8.093, 25.642], [2.44, 7.829, 21.388], [4.201, 8.091, 25.639], [7.704, 2.84, 25.644], [4.201, 4.208, 24.171], [5.952, 5.328, 23.88], [7.702, 4.215, 24.174], [7.08, 3.823, 18.013], [4.12, 4.162, 22.002], [8.312, 6.865, 20.581], [0.704, 8.092, 25.64], [4.203, 9.462, 24.168], [2.266, 1.335, 20.347], [0.759, 10.348, 19.891], [0.704, 5.651, 25.698], [1.047, 0.89, 18.131], [5.947, 2.801, 23.693], [0.685, 3.51, 21.983], [10.194, 6.392, 14.526], [8.06, 9.392, 21.86], [4.931, 2.261, 11.475], [1.053, 9.911, 15.802], [8.923, 7.952, 18.086], [4.547, 5.335, 18.109], [2.402, 6.505, 19.551], [9.33, 2.48, 16.883], [9.423, 4.14, 20.003], [5.253, 3.69, 17.754], [3.637, 3.586, 13.741], [7.088, 0.631, 16.139], [5.988, 4.518, 13.147], [5.018, 8.149, 17.933], [4.337, 0.732, 15.296], [0.999, 3.926, 18.019]]}, "run_times": ["melt and quench of 2 cells with the learned potential PET-MAD, 64 runs (160 atoms): 2,134 to 6,205 s each on 4 vCPUs (AMD EPYC, Intel Xeon).", "r²SCAN relaxation, 126 runs (160 atoms): 122 to 906 s each on 16 vCPUs (AMD EPYC, Intel Xeon).", "HSE06 single point, 4 runs (160 atoms): 405 to 897 s each on 16 vCPUs (AMD EPYC, Intel Xeon)."]}